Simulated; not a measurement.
{"formula": "V2CoNiIr2Al2", "space_group": "P-4m2", "property": "Bader charges", "method": {"name": "r²SCAN, with Bader's analysis of the density", "program": "our DFT code", "known_error": "In our tests on over 100 crystals, our DFT code's and VASP's mean charges of an element differed by 0.01 e in the median, and by about 0.3 e at most, in perchlorates, where our DFT code's match a calculation with all the electrons."}, "notes": ["A Bader charge is not an oxidation state: in a salt it's usually smaller, and in an alloy it also counts how the atoms share the space.", "Our own script averages the atoms' charges, and gives any maximum of the density on a bond between two like atoms of a non-metal or metalloid to those atoms.", "Electrons between the atoms, as in an electride, count as an atom's unless the density has a maximum there.", "The values leave out spin–orbit coupling.", "The remaining notes are on the crystal's structure and ground state.", "r²SCAN puts the magnetic metals Cr, Fe and Co too low in energy beside many of their compounds, so one that has been made can seem unstable, most of all where that element is among its competing phases.", "r²SCAN can give a metal moments that are too large, or that the real one lacks, and can choose the wrong order."], "structure": {"cell": {"a": 4.142, "c": 6.044}, "sites": [["V", "2g", 0, 0.5, 0.2455], ["Co", "1a", 0, 0, 0], ["Ni", "1c", 0.5, 0.5, 0.5], ["Ir", "1b", 0.5, 0.5, 0], ["Ir", "1d", 0, 0, 0.5], ["Al", "2g", 0, 0.5, 0.7499]], "relaxed_in": "r²SCAN", "starting_structure": "a calculated one from the Open Quantum Materials Database"}, "values": {"mean_charges_e": {"V": 1.21, "Co": -0.47, "Ni": -0.55, "Ir": -2.76, "Al": 2.06}, "mean_basin_volumes_Å3": {"V": 9.2, "Co": 13.1, "Ni": 13.3, "Ir": 24.4, "Al": 5.0}}, "ground_state": {"method": "r²SCAN", "program": "our DFT code", "energy_above_hull_meV_per_atom": 19, "magnetic_order": "ferromagnetic"}, "run_times": {"this_property": ["Our DFT code, r²SCAN single point with Bader charges (8 atoms, 864 k-points, spin-polarised): 2.0 min on 4 vCPUs (AMD EPYC)."]}}